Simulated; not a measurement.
{"formula": "Ag5Br2F3", "space_group": "C2/m", "property": "effective masses", "method": {"name": "r²SCAN without spin–orbit coupling or phonons, as the bare bands' conductivity masses, averaged over each edge's carriers at 300 K", "program": "The DFT code and BoltzTraP2 26.3.1"}, "notes": ["A carrier's mass is the harmonic mean over directions.", "The distance to the next band is the least at one k-point, among the states within 0.1 eV of the edge.", "Coordinates of k are in the reciprocal axes of the conventional cell.", "The remaining notes are on the crystal's structure and ground state.", "r²SCAN puts Cu's and Ag's filled d levels too high, so such a compound's gap is typically 1 to 2 eV too narrow, and can close."], "caution": "Some of these results are doubtful; see the notes after them.", "structure": {"cell": {"a": 12.616, "b": 4, "c": 8.755, "beta": 124.06}, "sites": [["Ag", "2a", 0, 0, 0], ["Ag", "4i", 0.0877, 0, 0.4364], ["Ag", "4i", 0.2976, 0, 0.1873], ["Br", "4i", 0.3356, 0, 0.7389], ["F", "2d", 0, 0.5, 0.5], ["F", "4i", 0.1149, 0, 0.8501]], "relaxed_in": "r²SCAN", "starting_structure": "a calculated one from the Alexandria database"}, "values": {"electron_mass_mₑ": 0.29, "electron_masses_by_direction_mₑ": {"at 15° from [101]": 0.27, "along b": 0.29, "at 9° from [10−1]": 0.34}, "electron_density_of_states_mass_mₑ": 0.29, "effective_density_of_conduction_states_at_300_K_per_cm3": 3.9e+18, "conduction_bottom_at": "Γ", "distance_to_the_next_conduction_band_eV": 3.2, "hole_mass_mₑ": 1.3, "hole_masses_by_direction_mₑ": {"along b": 0.51, "along c": 5.1, "normal to the bc plane": 8.6}, "hole_density_of_states_mass_mₑ": 2.9, "effective_density_of_valence_states_at_300_K_per_cm3": 1.2e+20, "valence_top_at": "zone-boundary point k = (1, 0, −0.5)", "distance_to_the_next_valence_band_eV": 0.08}, "ground_state": {"method": "r²SCAN", "program": "dft", "energy_above_hull_meV_per_atom": 0, "magnetic_order": "none"}, "notes_on_the_results": {"notes": ["HSE06 puts the valence top at zone-boundary point k = (0, 0, 0.5), so the holes' masses may differ from these.", "The gap of these bands, 0.55 eV, is well under HSE06's with spin–orbit coupling, 1.43, so a light band's mass is probably too light."], "on_the_method": {"known_error": "These bands' gap is far from HSE06's, which our tests don't cover, and a light band's mass can then be off by a factor of two or more."}}, "run_times": {"this_property": ["r²SCAN single point with band energies, 5 runs (10 atoms, 135 k-points): from 9 s (bands at 88 k-points) to 22 s (bands at 320 k-points) on 16 vCPUs (Intel Xeon), summing to 75 s.", "BoltzTraP2, band interpolation and Boltzmann transport (10 atoms, 4 bands, 600 irreducible k-points): 6 s on 4 vCPUs (AMD EPYC).", "Together these used 20 vCPU-minutes."]}}